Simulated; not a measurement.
{"formula": "Ba2TbO3Cl", "space_group": "P4/nmm", "property": "relaxed structure and formation energy", "method": {"name": "r²SCAN", "program": "our DFT code", "known_error": "On compounds of trivalent lanthanides with 4f in the core in our tests, it missed measured volumes by 1.5% and five formation enthalpies by 0.1 eV per atom on average. Its competing phases and elements may have used any of our builds. Put on one zero, their energies agreed within 0.13 meV per atom in nine of ten, but about one magnetic run in fifty ended in another state."}, "notes": ["A learned potential took the relaxation's first steps, and DFT finished it. No distortion of lower symmetry was looked for, except any that an order of spins or orbitals brings, so the crystal may be unstable against one.", "The hull is built from a list of measured and predicted phases of these elements, in the same method. Most of those were relaxed by a learned potential and then loosely by DFT, which in a few left the potential's cell as it was.", "A label such as Ba1 counts that element's sites, in the structure's order.", "Our list of phases has no other structure of this formula, so none was compared.", "Tb is calculated as trivalent, with its 4f electrons held in the core, so their moment and levels are left out. Its PAW file is pslibrary's, regenerated with an added f projector that was set by agreement with VASP.", "Holding 4f in the core leaves false steps in formation energy from one lanthanide to the next. In our tests against measurement, and relative to La₂O₃, the sesquioxides in plain r²SCAN are bound too weakly by 0.4 eV for each Pr, 0.25 for Nd and 0.1 for Sm, and too strongly by up to 0.1 for Tb to Er and 0.2 for Tm. Gd's and Lu's, with 4f in the valence, are 0.15 and 0.2 too weak on that scale. The steps are smaller in alloys. The energy above the hull mostly cancels these steps. A frozen 4f shell overstates the lanthanides' contraction. In our r²SCAN tests against measured cells, insulators' volumes were typically 2% too large with Pr or Nd and 1 to 2% too small with Dy to Tm, against 0.5% too large with Y, La or Lu. Tb's filled 4f level can really lie above the anions' bands, and narrow the gap greatly. Tb₂O₃'s measured optical gap is 3.8 eV (quoted by Gillen et al., arXiv:1208.0503), while in our test HSE06 gave 5.1 with Tb's 4f shell frozen.", "The gap in r²SCAN is usually too narrow, unless a real 4f level lies inside it."], "structure": {"origin_choice": 2, "cell": {"a": 4.418, "c": 14.848}, "sites": [["Ba", "2c", 0.25, 0.25, 0.095], ["Ba", "2c", 0.25, 0.25, 0.3531], ["Tb", "2c", 0.25, 0.25, 0.7819], ["O", "2c", 0.25, 0.25, 0.9275], ["O", "4f", 0.75, 0.25, 0.2422], ["Cl", "2c", 0.25, 0.25, 0.5754]], "relaxed_in": "r²SCAN", "before_relaxation": {"source": "a guess, made by putting other elements into another crystal's structure, and relaxing or resizing it with learned potentials", "space_group": "P4/nmm", "origin_choice": 2, "cell": {"a": 4.412, "c": 14.922}, "sites": [["Ba", "2c", 0.25, 0.25, 0.0953], ["Ba", "2c", 0.25, 0.25, 0.3529], ["Tb", "2c", 0.25, 0.25, 0.7827], ["O", "2c", 0.25, 0.25, 0.9266], ["O", "4f", 0.75, 0.25, 0.2415], ["Cl", "2c", 0.25, 0.25, 0.5761]]}}, "values": {"formation_energy_eV_per_atom": -3.249, "energy_above_hull_meV_per_atom": 0, "band_gap_eV": 3.74, "gap_is_direct": true, "least_direct_gap_eV": 3.74, "density_g_per_cm3": 5.93, "volume_Å3_per_atom": 20.7, "magnetic_order_without_4f_moments": "none", "dimensions_of_bonding": 3, "is_polar": false, "nearest_neighbours_Å": {"Tb–O": 2.16, "Ba–O": 2.49, "Tb–Cl": 3.07}, "neighbours": {"Ba1": "9 O (1 at 2.49, 4 at 3.11 and 4 at 3.14 Å)", "Ba2": "4 O at 2.76 Å and 5 Cl at 3.30 Å", "Tb": "5 O (1 at 2.16 and 4 at 2.24 Å) and 1 Cl at 3.07 Å [TbO₅Cl octahedron, uneven bonds, angles 81 to 99°]", "O1": "1 Tb at 2.16 Å and 5 Ba (1 at 2.49 and 4 at 3.14 Å)", "O2": "2 Tb at 2.24 Å (162° apart) and 4 Ba (2 at 2.76 and 2 at 3.11 Å)", "Cl": "1 Tb at 3.07 Å and 5 Ba at 3.30 Å"}, "shortest_distances_of_other_pairs_Å": {"Ba–Tb": 3.62, "Ba–Ba": 3.83}, "lowest_mixture_of_other_formulas": [{"formula": "BaTb2O4", "space_group": "Pnma", "share_of_atoms": 0.5, "formation_energy_eV_per_atom": -3.584, "structure_is_from": "the Materials Project"}, {"formula": "Ba2OCl2", "space_group": "Ibam", "share_of_atoms": 0.357, "formation_energy_eV_per_atom": -2.935, "structure_is_by_analogy": true}, {"formula": "BaO", "space_group": "Fm-3m", "share_of_atoms": 0.143, "formation_energy_eV_per_atom": -2.759, "structure_is_from": "the Materials Project"}], "energy_above_that_mixture_meV_per_atom": -15}, "notes_on_the_results": {"notes": ["Through its 9 O, Ba1 shares faces with 5 Ba and 4 Tb, edges with 4 Ba, and corners with 8 Ba and 1 Tb. Through its 4 O and 5 Cl, Ba2 shares faces with 5 Ba and 4 Tb, edges with 4 Ba, and corners with 8 Ba and 1 Tb. Through its 5 O and 1 Cl, Tb shares faces with 8 Ba, and corners with 2 Ba and 4 Tb (Tb–O–Tb 162°).", "The formation energy is relative to bcc Ba, hcp Tb (taken without spin, though weak 5d moments would lower that metal by about 20 meV per atom in r²SCAN with 4f frozen), O₂ molecules and Cl₂ molecules.", "The relaxed crystal is itself among the listed phases, one built by analogy with a form of Ba₂ScO₃Cl.", "No moments survive from a start with parallel spins.", "The band gap is direct, at Γ."]}, "run_times": {"relaxation_and_ground_state": ["The learned potential PET-OMat, first guess at the structure, which DFT may not use (14 atoms): 7 s on 4 vCPUs (AMD EPYC).", "Our DFT code, r²SCAN single point, 2 runs (14 atoms): 14 s (32 k-points, spin-polarised) and 18 s (144 k-points) on 4 vCPUs (Intel Xeon).", "Our DFT code, r²SCAN relaxation (14 atoms, 32 k-points, 7 steps): 17 s on 4 vCPUs (Intel Xeon).", "Our DFT code, r²SCAN single point with band energies, 2 runs (14 atoms, 32 k-points): 11 s (bands at 3 k-points) and 28 s (bands at 42 k-points) on 4 vCPUs (Intel Xeon).", "Together these used 6.3 vCPU-minutes."]}}